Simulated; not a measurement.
{"formula": "Sc4C3", "space_group": "I-43d", "property": "point defect", "of": {"defect": "interstitial Li"}, "method": {"name": "HSE06 supercell at one k-point, with the atoms held where r²SCAN left them after a search in PBEsol, and corrected for its size", "program": "VASP 6.6.1, with our DFT code for the band gap and the permittivities, and pydefect 0.10.1 for the correction", "known_error": "This sort of defect wasn't checked systematically, but donors' levels deeper than 0.1 eV were 0.3 eV from measured ones on average, and anion vacancies' 0.5 eV."}, "notes": ["Charges from +1 to −1 were calculated, in a supercell of 56 atoms whose images lie 10.2 Å apart. There, at one mean-value k-point, away from Γ, VASP relaxed six defect structures with PBEsol, and then, with r²SCAN, the best at each charge that the defect held. A relaxation stops, often at its first step in the second functional, once it is predicted to gain under 4 meV more in the first or 8 meV in the second, and that gain is counted. One that runs out of steps may have up to 50 meV left. The size correction (after Kumagai and Oba) uses a static permittivity of 52.", "Only the nearest neighbours are listed, so longer bonds may be left out.", "A shallow level's depth isn't the hybrid's own, since the model takes its mass and permittivity from the study in r²SCAN.", "The remaining notes are on the crystal's structure and ground state.", "In an intermetallic compound, boride, carbide or silicide of a transition metal, the gap in r²SCAN can be too wide as well as too narrow."], "caution": "Some of these results are doubtful; see the notes after them.", "structure": {"cell": {"a": 7.203}, "sites": [["Sc", "16c", 0.0491, 0.0491, 0.0491], ["C", "12a", 0.375, 0, 0.25]], "relaxed_in": "r²SCAN", "starting_structure": "a calculated one from the Materials Project"}, "values": {"host_band_gap_eV": 1.01, "stable_charges": [1, 0], "transition_levels": [{"charges": "+1/0", "above_valence_band_eV": 1.01, "below_conduction_band_eV": 0.0, "kind": "shallow donor"}]}, "ground_state": {"method": "r²SCAN", "program": "our DFT code", "energy_above_hull_meV_per_atom": 0, "magnetic_order": "none"}, "notes_on_the_results": {"notes": ["VASP then ran HSE06 on two of the defect's structures and on the perfect cell, with the atoms held. Those are the states that were stable in r²SCAN or might become so, and the hybrid hasn't tested any other charge. The valence-band top is the perfect cell's highest level, moved by r²SCAN's step from its k-point to the true top, and the gap of 1.0 eV is HSE06's by our DFT code.", "As the Fermi level rises through the gap, the defect's charge goes from +1 to 0. (+1/0) is shallow: no deeper state of its electron was found, and a hydrogen-like model with a calculated band mass of 0.38 free-electron masses binds it by under 0.01 eV. No negative state was found to be stable in the gap.", "Counting from the valence-band top, the study from r²SCAN's energies, in the same gap, has (+1/0) shallow, under 0.01 eV from the conduction-band bottom by a hydrogen-like model.", "At a charge of +1, it has 4 C at 2.17 Å and 4 Sc at 2.19 Å.", "In HSE06 some of the charge is in a band at a charge of 0, so that state is left out.", "These further numbers aren't settled. A state at a charge of 0 isn't counted, since some of the charge is in a band. If it is counted, then by HSE06's own states, at +1 and 0, (+1/0) lies 0.07 eV inside the conduction band. The energy of so spread an electron depends on the cell. At its one k-point, the perfect crystal's lowest empty level lies 0.43 eV above the conduction-band bottom, and the electron gains up to 0.18 eV by exchange with itself."]}, "run_times": {"this_property": ["Our DFT code, r²SCAN single point (14 atoms, 4×4×4 k-mesh): 8 s on 4 vCPUs (AMD EPYC).", "Our DFT code, HSE06 single point with band energies (14 atoms, 5×5×5 k-mesh, bands at 2 k-points): 63 s on 16 vCPUs (AMD EPYC).", "Our DFT code, r²SCAN single point with band energies (14 atoms, 5×5×5 k-mesh, bands at 4 k-points): 8 s on 4 vCPUs (AMD EPYC).", "Our DFT code, r²SCAN DFPT Γ-point phonons, permittivity and Born charges with their ground state (14 atoms, 6×6×6 k-mesh, 10×10×10 k-mesh for the density and further k-points of its own for the field's response): 57 s on 16 vCPUs (AMD EPYC).", "pydefect, finite-size charge corrections, 7 runs: 2 to 3 s each on 4 vCPUs, summing to 15 s.", "Its runs, timed or not, include those on the perfect crystal, and the semilocal search for the defect's structures."]}}